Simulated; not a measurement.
{"formula": "Ac2Mn2O3Se2", "space_group": "I4/mmm", "property": "electric field gradients and quadrupole couplings", "method": {"name": "r²SCAN", "program": "dft", "known_error": "In our tests on 74 crystals, none a known magnet or with a U, 83 quadrupole couplings lay typically 10% from the measured ones, but small ones can be far off, and in four salts with nearly degenerate d orbitals Fe's Mössbauer splittings were mostly 1.6 to 3 times too large."}, "notes": ["The gradients are for atoms at rest. Vzz is the tensor's principal value of largest size. A coupling is the size of eQVzz/h, for the isotope's tabulated quadrupole moment Q (Stone, IAEA, INDC(NDS)-0833, 2021). A site's number counts its element's sites in the structure's order.", "We haven't compared a gradient at Ac with measurement, so the known error doesn't cover it.", "The gradients are those of the magnetic state, whose order, uneven filling of the orbitals or slight distortion can give a site a gradient or an asymmetry that the structure's symmetry forbids. Where it makes a site's atoms differ, the largest is given. An NQR line leaves out the hyperfine field of that order, which would split it.", "The values leave out spin–orbit coupling.", "The remaining notes are on the crystal's structure and ground state.", "r²SCAN can choose the wrong magnetic order, or give one to a crystal that really has none."], "caution": "The crystal's structure or ground state is in some doubt; see the notes after the results.", "values": {"sites": {"Mn": {"Vzz_1e21_V_per_m2": -7.32, "asymmetry": 0.08, "Vzz_axis": "at right angles to c (towards a neighbouring O)", "isotope": "55Mn", "quadrupole_coupling_size_MHz": 58.4, "highest_NQR_line_MHz": 17.5}, "Ac": {"Vzz_1e21_V_per_m2": 18.7, "asymmetry": 0.0}, "O1": {"Vzz_1e21_V_per_m2": -4.7, "asymmetry": 0.0, "isotope": "17O", "quadrupole_coupling_size_MHz": 2.91, "highest_NQR_line_MHz": 0.873}, "O2": {"Vzz_1e21_V_per_m2": 0.79, "asymmetry": 0.0, "isotope": "17O", "quadrupole_coupling_size_MHz": 0.49, "highest_NQR_line_MHz": 0.147}, "Se": {"Vzz_1e21_V_per_m2": 0.36, "asymmetry": 0.0}}}, "structure": {"cell": {"a": 4.189, "c": 19.554}, "sites": [["Mn", "4c", 0, 0.5, 0], ["Ac", "4e", 0, 0, 0.1837], ["O", "2a", 0, 0, 0], ["O", "4d", 0, 0.5, 0.25], ["Se", "4e", 0, 0, 0.4047]], "relaxed_in": "r²SCAN", "starting_structure": "a guess, made by putting other elements into another crystal's structure, and relaxing or resizing it with learned potentials"}, "ground_state": {"method": "r²SCAN", "program": "dft", "energy_above_hull_meV_per_atom": 0, "magnetic_order": "antiferromagnetic"}, "notes_on_the_results": {"notes": ["Among the atoms of Mn, Vzz lies along 2 different directions.", "By Löwdin's projections, Mn's d orbitals hold 5.34 electrons, and dxy + dx²−y² − (dxz + dyz)/2 − dz² is −0.01, with z along the axis of Vzz. These counts move charge from anions to cations, so they compare only between sites with like neighbours, and to about 0.03 electron. A positive imbalance makes Vzz more positive, but uneven p orbitals, which aren't counted, often outweigh it.", "The remaining notes are on the crystal's structure and ground state.", "Without a U, the gap in r²SCAN of a compound with moments on an open d shell can be several times too narrow."]}, "run_times": {"this_property": ["r²SCAN single point with electric field gradients (18 atoms, 128 k-points, spin-polarised): 8 s on 16 vCPUs (AMD EPYC).", "r²SCAN single point (18 atoms, 128 k-points, spin-polarised): 12 s on 16 vCPUs (AMD EPYC).", "Together these used 5.3 vCPU-minutes."]}}